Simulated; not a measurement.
{"formula": "RbCdZrF7", "space_group": "Cmcm", "property": "surface energy and band edges", "of": {"face": "(0 1 0)", "termination": "half a plane of Rb, with F at 0.11 Å beneath it as cut"}, "method": {"name": "r²SCAN on a slab, with HSE06 for the band edges that are marked so", "program": "dft", "known_error": "In our tests on ten faces, ionisation energies were on average 0.4 eV off in HSE06 and 0.8 in r²SCAN, and up to 1.1 and 1.7 too low (MgO), and seven faces' affinities 0.3 and 0.4 eV off on average, and up to 0.9 and 1.2; the surface energy is untested."}, "notes": ["The band edges are the crystal's own, and leave out the face's states in the gap.", "The cut leaves half of one plane on each side, and a face that ends in a whole plane can have very different values.", "The cut breaks 17.2 Rb–F (2.96 to 3.27 Å) and 3.4 Cd–F (2.24 Å) bonds per nm², for the two new faces together.", "The slab is bare and stoichiometric. A learned potential (PET-OMat) chose its cut and starting positions, from which r²SCAN relaxed it, with its middle held. A reconstruction may have been missed.", "The remaining notes are on the crystal's structure and ground state.", "The gap of a halide in r²SCAN is typically 25 to 35% too narrow, by our tests."], "caution": "Some of these results are doubtful; see the notes after them.", "structure": {"cell": {"a": 6.825, "b": 11.088, "c": 8.524}, "sites": [["Rb", "4a", 0, 0, 0], ["Cd", "4c", 0, 0.3082, 0.25], ["Zr", "4c", 0, 0.6939, 0.25], ["F", "4c", 0, 0.51, 0.25], ["F", "8f", 0, 0.2948, 0.5132], ["F", "8g", 0.1775, 0.8498, 0.25], ["F", "8g", 0.2047, 0.1419, 0.25]], "relaxed_in": "r²SCAN", "starting_structure": "a calculated one from the Materials Project", "slab": {"atoms": 60, "thickness_A": 16.6, "surface_cell": {"a": 6.82, "b": 8.52, "gamma": 90.0}}}, "values": {"surface_energy_J_per_m2": 0.33, "ionisation_energy_eV": 7.31, "electron_affinity_eV": 1.18, "ionisation_energy_hse06_eV": 8.4, "electron_affinity_hse06_eV": 0.86, "gap_at_face_eV": 5.58, "filled_surface_states_above_valence_top_eV": 0.11, "empty_surface_states_below_conduction_bottom_eV": 0.44, "tensile_surface_stress_averaged_over_directions_N_per_m": 0.6, "outer_atoms_move_out_from_slab_middle_A": {"Rb": -0.26}}, "ground_state": {"method": "r²SCAN", "program": "dft", "energy_above_hull_meV_per_atom": 2, "magnetic_order": "none"}, "notes_on_the_results": {"notes": ["The gap is wider than any in our tests, so the band edges may be off by more than in those."]}, "run_times": {"this_property": ["The learned potential PET-OMat, first guess at the structure, which DFT may not use (20 atoms): 11 s on 4 vCPUs (Intel Xeon).", "The learned potential PET-OMat, screening and relaxations of candidate slabs, 3 runs (at most 128 atoms): from 2.1 min (1 face) to 13 min (14 faces) on 16 vCPUs (AMD EPYC), summing to 18 min.", "r²SCAN relaxation in a fixed cell, 5 runs (6 k-points, cell with vacuum): from 27 s (40 atoms, 6 steps) to 77 s (80 atoms, 8 steps) on 16 vCPUs (AMD EPYC), summing to 3.6 min.", "r²SCAN single point, 5 runs: from 14 s (20 atoms, 45 k-points) to 49 s (40 atoms, 9 k-points, cell with vacuum) on 4 vCPUs (AMD EPYC), summing to 2.4 min.", "r²SCAN single point, 5 runs: from 9 s (40 atoms, 24 k-points) to 31 s (60 atoms, 12 k-points, cell with vacuum) on 16 vCPUs (AMD EPYC), summing to 99 s.", "r²SCAN single point with band energies, 2 runs (60 atoms, bands at 16 k-points, cell with vacuum): 36 s (9 k-points) and 45 s (12 k-points) on 16 vCPUs (AMD EPYC).", "r²SCAN single point with band energies, 2 runs (20 atoms, bands at 1 k-point): 9 s (3×3×3 k-mesh) and 9 s (24 k-points) on 4 vCPUs (AMD EPYC).", "HSE06 single point, 3 runs: from 11 s (20 atoms, 3×3×3 k-mesh) to 53 s (40 atoms, 4 k-points, cell with vacuum) on 16 vCPUs (AMD EPYC), summing to 1.8 min.", "Together these used 7.2 vCPU-hours.", "These runs were for 3 cuts of its faces together."]}}